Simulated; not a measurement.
{"formula": "CsCuZrS3", "space_group": "Cmcm", "property": "relaxed structure and ground state", "method": {"name": "rev-vdW-DF2", "program": "VASP 6.6.1", "in_general": "The crystal is relaxed with density functional theory in VASP, a plane-wave PAW code, using rev-vdW-DF2, a nonlocal van der Waals functional, with spin. DFT starts from a learned potential's guess (PET-MAD or PET-OMat) where that lies near the starting structure, and from the starting structure too where the guess goes far. A few collinear magnetic orders are tried wherever a moment survives, and the relaxation keeps the starting symmetry unless such an order lowers it. All this is at 0 K, for perfectly ordered crystals, without zero-point energy, spin–orbit coupling or a Hubbard U. VASP gives the energies, forces and stresses, and our own optimiser moves the atoms and the cell, with the stress corrected for the finite cutoff."}, "values": {"volume_Å3_per_atom": 23.54, "density_g_per_cm3": 4.51, "formation_energy_eV_per_atom": -1.384, "band_gap_eV": 0.64, "least_direct_gap_eV": 0.64, "magnetic_order": "none"}, "structure": {"cell": {"a": 3.768, "b": 15.291, "c": 9.807}, "sites": [["Cs", "4c", 0, 0.2575, 0.25], ["Cu", "4c", 0, 0.5347, 0.25], ["Zr", "4a", 0, 0, 0], ["S", "4c", 0, 0.9441, 0.25], ["S", "8f", 0, 0.3874, 0.5503]], "relaxed_in": "rev-vdW-DF2", "starting_structure": "a calculated one from the Alexandria database", "before_relaxation": {"space_group": "Cmcm", "cell": {"a": 3.808, "b": 15.649, "c": 9.885}, "sites": [["Cs", "4c", 0, 0.2571, 0.25], ["Cu", "4c", 0, 0.532, 0.25], ["Zr", "4a", 0, 0, 0], ["S", "4c", 0, 0.9441, 0.25], ["S", "8f", 0, 0.3905, 0.5526]]}}, "notes_on_the_results": {"notes": ["Relaxed CsCuZrS₃: space group Cmcm, 12 atoms in the primitive cell, 23.54 Å³ per atom, 4.51 g/cm³", "Neighbours: Cs has 8 S (2 at 3.42, 4 at 3.51 and 2 at 3.55 Å). Cu has 4 S (2 at 2.29 and 2 at 2.34 Å) and 4 Zr at 3.14 Å [CuS₄ tetrahedron, angles 107 to 117°]. Zr has 6 S at 2.60 Å and 4 Cu at 3.14 Å [ZrS₆ octahedron]. S1 has 2 Cu at 2.34 Å (107° apart), 2 Zr at 2.60 Å and 2 Cs at 3.42 Å. S2 has 1 Cu at 2.29 Å, 2 Zr at 2.60 Å and 3 Cs (2 at 3.51 and 1 at 3.55 Å). The shortest Cs–Cs distance is 3.77 Å, Cu–Cu 3.77 Å, Zr–Zr 3.77 Å and Cs–Cu 3.89 Å.", "Formation energy: −1.384 eV per atom, from bcc Cs (space group Im-3m), fcc Cu (space group Fm-3m), hcp Zr (space group P6_3/mmc) and orthorhombic S₈ (space group Fddd).", "Magnetism: no moments survive from a start with parallel spins.", "Band gap (rev-vdW-DF2): 0.64 eV, direct, at Γ."]}, "run_times": {"this_calculation": ["The learned potential PET-MAD, first guess at the structure, which DFT may not use (12 atoms): 10 s on 4 vCPUs (Intel Xeon).", "VASP, rev-vdW-DF2 single point, 2 runs (12 atoms): 66 s (20 k-points, spin-polarised, light settings) and 1.8 min (80 k-points) on 16 vCPUs (AMD EPYC).", "The learned potential PET-OMat, finite-difference Hessian to precondition DFT's relaxation (12 atoms): 8 s on 4 vCPUs (AMD EPYC).", "VASP, rev-vdW-DF2 relaxation (12 atoms, 48 k-points, 4 steps): 3.6 min on 16 vCPUs (AMD EPYC).", "VASP, rev-vdW-DF2 single point with band energies (12 atoms, 80 k-points, bands at 122 k-points): 3.7 min on 16 vCPUs (AMD EPYC).", "Together these used 2.7 vCPU-hours."]}}